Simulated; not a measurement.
{"formula": "Ce3Ni6Si2", "space_group": "Im-3m", "property": "orbital make-up of the electronic states", "method": {"name": "r²SCAN, with Löwdin's projections of the states", "program": "our DFT code", "known_error": "In our tests on 61 crystals, our DFT code and VASP agreed within 0.05 eV on a centre and 1 point on a share nine times in ten, but another choice of orbitals often changes a share by 10 to 60% of itself, and typically moves a centre by 0.1 eV, or by 0.3 for an early metal's d and 0.7 for a metal's p."}, "notes": ["Our DFT code projects the states on free atoms' orbitals, made orthogonal by Löwdin's method, and our own script averages over energy, so counts and shares are approximate.", "A shell's centre is the mean energy of the middle 80% of its filled states, over all its element's atoms, and its marks are the means around their 10% and 90% points. Its count includes its share of the bonds, so a formally empty shell has one too.", "Energies are from the Fermi level, and states are counted down to −12 eV, or −17 for Ce 5d and Si 3p. A shell may have gaps between its marks, so its centre is a mean and needn't be a level. Weight in a distant band can pull a mark far out, and the centre too.", "Densities of states are of both spins, and are converged to about 5%, except beside narrow peaks and in dips. Those at the Fermi level are averaged over about 0.1 eV, so beside a steep edge they take in its tail.", "The rest of the states lies in shells that aren't named, such as most elements' outer s, or in no orbital, as between the atoms. Most metals' empty p shells aren't projected on, so their neighbours' counts and shares take in part of that weight.", "The d shell of Ce is wide enough to take in part of the neighbours' states, so its weight in the filled states and at the Fermi level can be too high.", "These states are calculated without spin–orbit coupling, which would split Ce 4f.", "The remaining notes are on the crystal's structure and ground state.", "r²SCAN leaves the 4f electron of trivalent Ce at the Fermi level, which can make an insulator a metal. A partly filled 4f shell has several states in r²SCAN, and a calculation can end in one that is up to 0.1 eV per atom above the lowest.", "r²SCAN can give a metal moments that are too large, or that the real one lacks, and can choose the wrong order."], "structure": {"cell": {"a": 8.77}, "sites": [["Ce", "12e", 0.2821, 0, 0], ["Ni", "24h", 0, 0.3361, 0.3361], ["Si", "8c", 0.25, 0.25, 0.25]], "relaxed_in": "r²SCAN", "starting_structure": "a measured one from the Crystallography Open Database"}, "values": {"filled_shells": {"Ce 5d": {"electrons_per_atom": 2.7, "centre_eV": -2.63, "lower_mark_eV": -6.2, "upper_mark_eV": -0.5}, "Ce 4f": {"electrons_per_atom": 1.1, "centre_eV": -0.86, "lower_mark_eV": -2.9, "upper_mark_eV": -0.1}, "Ni 3d": {"electrons_per_atom": 8.8, "centre_eV": -2.17, "lower_mark_eV": -3.6, "upper_mark_eV": -1.0}, "Si 3p": {"electrons_per_atom": 3.0, "centre_eV": -3.34, "lower_mark_eV": -5.5, "upper_mark_eV": -0.5}}, "states_at_the_fermi_level_per_eV_per_atom": 0.94, "mean_states_per_eV_per_atom_in_ranges_from_the_fermi_level": {"−1.5 to 0 eV": 1.24, "−0.3 to 0 eV": 1.05, "0 to 0.3 eV": 1.11, "0 to 1.5 eV": 2.74}, "shares_at_the_fermi_level_percent": {"Ce 4f": 48, "Ni 3d": 23, "Ce 5d": 16, "Si 3p": 6, "the rest": 6}, "states_at_the_fermi_level_per_eV_per_atom_of_its_element": {"Ce 5d": 0.57, "Ce 4f": 1.65, "Ni 3d": 0.4, "Si 3p": 0.32}}, "ground_state": {"method": "r²SCAN", "program": "our DFT code", "energy_above_hull_meV_per_atom": 26, "magnetic_order": "ferromagnetic"}, "notes_on_the_results": {"notes": ["Within 1.5 eV of the Fermi level the density of states, per eV and atom and averaged over about 0.1 eV, is highest (4.59) at +1.10 eV. It stays above half of that from +0.53 to +1.28 eV. Within 1.5 eV of the Fermi level it is lowest (0.61) at −0.35 eV."]}, "run_times": {"this_property": ["Our DFT code, r²SCAN single point with density of states (22 atoms, 6×6×6 k-mesh, 11×11×11 k-mesh for the density of states, spin-polarised): 1.8 min on 16 vCPUs (AMD EPYC)."]}}